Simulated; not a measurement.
{"formula": "Sr3Ga2O6", "space_group": "I4/mmm", "property": "Seebeck coefficient against doping and temperature", "of": {"carriers": "holes"}, "method": {"name": "Boltzmann equation at a constant relaxation time, on r²SCAN's bands with spin–orbit coupling", "program": "The DFT code and BoltzTraP2 26.3.1", "known_error": "In our only tests with gaps over 1 eV in r²SCAN, on three oxides and TiCoSb, whose gaps reach 2.2 eV, it fell short of all 14 measured coefficients, typically by a third. Our checks add no k-points between the lines that a note describes, so a value can occasionally be off by several times what they show, above all where many bands cross near an edge, as in a supercell."}, "notes": ["Each mass is that of one parabolic band with as many holes and the same conductivity or Seebeck coefficient.", "While one sign of carrier conducts, the coefficient depends on how the relaxation time changes with energy, and not on its length. The second set of values has scattering in proportion to the density of states, which in doped crystals missed measurements by more, nearly always falling short, and sometimes had the wrong sign.", "Doping only moves the Fermi level in the static crystal's bands, which is crude at 10²¹ per cm³. Phonon drag and polarons are left out, and whether the crystal can be so doped or so heated isn't calculated.", "The remaining notes are on the crystal's structure and ground state.", "The gap in r²SCAN is typically 20 to 30% too narrow, by our tests."], "caution": "Some of these results are doubtful; see the notes after them.", "values": {"net_doping_per_cm3": [1e+18, 1e+19, 1e+20, 1e+21], "seebeck_coefficient_microvolt_per_K": {"300 K": [556, 358, 165, 59], "600 K": [650, 452, 259, 111], "900 K": [717, 519, 324, 156]}, "seebeck_coefficient_with_scattering_by_density_of_states_microvolt_per_K": {"300 K": [536, 337, 137, 20], "600 K": [594, 396, 198, 51], "900 K": [645, 447, 252, 90]}, "seebeck_coefficient_by_axis_microvolt_per_K": {"a": {"300 K": [556, 358, 165, 59], "600 K": [650, 452, 259, 111], "900 K": [717, 519, 324, 156]}, "c": {"300 K": [null, null, null, null], "600 K": [null, null, null, null], "900 K": [1020, 844, 644, 435]}}, "conductivity_over_relaxation_time_1e18_per_ohm_m_s": {"300 K": [0.023, 0.23, 2.2, 16], "600 K": [0.019, 0.19, 1.9, 15], "900 K": [0.017, 0.17, 1.7, 15]}, "conductivity_over_relaxation_time_by_axis_1e18_per_ohm_m_s": {"a": {"300 K": [0.034, 0.34, 3.3, 24], "600 K": [0.029, 0.29, 2.8, 23], "900 K": [0.026, 0.26, 2.5, 22]}, "c": {"300 K": [null, null, null, null], "600 K": [null, null, null, null], "900 K": [3.8e-06, 3.8e-05, 0.0004, 0.0067]}}, "undoped_seebeck_coefficient_microvolt_per_K": {"900 K": -564}, "undoped_seebeck_coefficient_with_scattering_by_density_of_states_microvolt_per_K": {"900 K": -962}, "undoped_seebeck_coefficient_by_axis_microvolt_per_K": {"a": {"900 K": -522}, "c": {"900 K": -1049}}, "undoped_conductivity_over_relaxation_time_1e18_per_ohm_m_s": {"900 K": 0.0001}, "undoped_conductivity_over_relaxation_time_by_axis_1e18_per_ohm_m_s": {"a": {"900 K": 0.00014}, "c": {"900 K": 2.4e-05}}, "undoped_carriers_of_each_sign_per_cm3": {"900 K": 1300000000000000.0}, "fermi_level_below_the_valence_band_top_eV": {"300 K": [-0.11, -0.05, 0.02, 0.17], "600 K": [-0.28, -0.16, -0.03, 0.16], "900 K": [-0.46, -0.29, -0.1, 0.13]}, "conductivity_mass_in_electron_masses": {"300 K": [1.2, 1.2, 1.3, 1.7], "600 K": [1.4, 1.5, 1.5, 1.8], "900 K": [1.6, 1.6, 1.7, 1.9]}, "seebeck_mass_in_electron_masses": {"300 K": [1.6, 1.6, 1.5, 2.0], "600 K": [1.7, 1.7, 1.7, 2.0], "900 K": [1.9, 1.9, 1.9, 2.2]}, "highest_power_factor_over_relaxation_time_1e10_W_per_m_K2_s": {"300 K": 6.1, "600 K": 19, "900 K": 36}, "doping_at_that_power_factor_per_cm3": {"300 K": 7e+20, "600 K": 9e+20, "900 K": 1e+21}, "seebeck_coefficient_at_that_power_factor_microvolt_per_K": {"300 K": 72, "600 K": 115, "900 K": 156}, "with_a_coefficient_of_at_least_100_microvolt_per_K": {"highest_power_factor_over_relaxation_time_1e10_W_per_m_K2_s": {"300 K": 6.0}, "doping_at_that_power_factor_per_cm3": {"300 K": 1e+20}, "seebeck_coefficient_at_that_power_factor_microvolt_per_K": {"300 K": 156}}, "gap_of_these_bands_eV": 1.78}, "structure": {"cell": {"a": 3.851, "c": 20.169}, "sites": [["Sr", "2a", 0, 0, 0], ["Sr", "4e", 0, 0, 0.1816], ["Ga", "4e", 0, 0, 0.3962], ["O", "4e", 0, 0, 0.3037], ["O", "8g", 0, 0.5, 0.0845]], "relaxed_in": "r²SCAN", "starting_structure": "a calculated one from the Open Quantum Materials Database"}, "ground_state": {"method": "r²SCAN", "program": "dft", "energy_above_hull_meV_per_atom": 16, "magnetic_order": "none"}, "notes_on_the_results": {"notes": ["The bands have a gap of 1.78 eV, against a gap of 1.78 eV without spin–orbit coupling.", "Within 0.3 eV of their top, the valence bands have maxima at the zone-boundary point k = (0.5, 0.5, 0.5) (one valley) and at the zone-boundary point k = (0.5, 0.5, 0) (one valley, 0.12 eV lower). Here k is in the reciprocal axes of the conventional cell. Valleys with a barrier of under 15 meV between them count as one. Where two bands cross, the interpolation can make the crossing look like a valley.", "The sums count the calculated bands' states within 1.2 eV of the band edges, with BoltzTraP2's limit on the Fermi function's argument (fd._FD_XMAX) set to 60. For the second set, our script finds the mean squared velocity at each energy in bins of 0.005 meV, on up to eight randomly shifted k-meshes.", "BoltzTraP2 interpolated the bands from 394 k-points that symmetry leaves distinct, and misses further points near the edges by about 1 meV. The crystal's lattice planes lie up to 10.1 Å apart, so each k-point near a band edge was put on a line of 16 across the zone, at right angles to those planes. As a check, the sums were repeated with lines of half as many, and with a Fourier series that is smoother from one line to the next, each time with other random shifts. That changes the given tables of Seebeck coefficients and conductivities by 5% or less, with a coefficient's size taken as at least 86 μV/K and at most 500. Any that it changes by over 5%, or doesn't give, is null, as is an axis's coefficient wherever its conductivity is. So is any mass or power factor that rests on one, or itself changes by over 10%, or whose best doping isn't settled.", "The undoped values hang on the gap, and the coefficient above all on the assumption that electrons and holes have the same relaxation time. At 900 K they hold only for a perfect crystal, since a real one's defects can outnumber so few carriers. At 300 and 600 K so few carriers cross the gap that they aren't given.", "The values without an axis are for grains of all orientations side by side. It can conduct under 5% as well along c as it does at best, so the coefficient there is of little use.", "The highest power factor is sought among the dopings of 10¹⁷ to 10²¹ per cm³ that give the coefficient the carriers' own sign, and leave the Fermi level within 0.5 eV of the gap. At 900 K it is still rising at one of those limits. At 300 K its coefficient is under 100 μV/K in size, so the carriers' own conduction of heat would leave a poor thermoelectric."]}, "run_times": {"this_property": ["r²SCAN+SOC single point with band energies, 3 runs (11 atoms, 72 k-points): from 7 s (bands at 35 k-points) to 18 s (bands at 96 k-points) on 16 vCPUs (AMD EPYC), summing to 36 s.", "r²SCAN+SOC single point with band energies, 2 runs (11 atoms, 72 k-points, bands at 140 k-points): 76 s to 2.4 min each on 4 vCPUs (Intel Xeon).", "BoltzTraP2, band interpolation and Boltzmann transport, 3 runs (11 atoms, 7 bands): from 11 s (221 irreducible k-points) to 13 s (394 irreducible k-points) on 4 vCPUs (AMD EPYC), summing to 37 s.", "BoltzTraP2, band interpolation and search for valleys (11 atoms, 7 bands, 120 irreducible k-points): 3 s on 4 vCPUs (AMD EPYC).", "Together these used 27 vCPU-minutes."]}}